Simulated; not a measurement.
{"title": "On bare β-Ga₂O₃(010), one Ga atom takes 3 Me₂amd", "sort": "removal by an acid", "process": "A model of a step in thermal atomic layer etching. Materials and reagents are varied systematically, so this pair needn't be a known or workable etch.", "surface": "bare β-Ga₂O₃(010). The reacting atom is one of the top Ga atoms, chosen for its low coordination. It starts with 3 O as neighbours.", "notation": "Each energy is that of its equation's right side less the left, so it's negative where energy is released. What isn't in square brackets is a gas. Me₂amd is N,N'-dimethylacetamidinate.", "series": [{"series": "On oxides, a metal atom takes 3 Me₂amd", "what_changes": "the surface", "here": "bare β-Ga₂O₃(010)"}, {"series": "On bare β-Ga₂O₃(010), one Ga atom takes 3 of an anionic ligand", "what_changes": "the ligand", "here": "Me₂amd"}, {"series": "On bare β-Ga₂O₃(010), one Ga atom takes one Me₂amd after another", "what_changes": "their number", "here": 3}, {"series": "On oxides, a metal atom takes as many Me₂amd as its valence", "what_changes": "the surface", "here": "bare β-Ga₂O₃(010)"}], "method": {"slab": "The slab was cut from the bulk crystal, with 6 planes, of which the lowest 2 are held. Its back is bare and relaxed. For this record DFT relaxed all but the 40 held atoms of the slab's 120 (Ga₄₈O₇₂), in a periodic cell of 11.59 by 12.21 Å at 104° (1.37 nm²) that is 27.5 Å high.", "dft": "Plane-wave PAW DFT in our DFT code, with a cutoff of 570 eV (around which the plane waves fade out), the Γ point alone, Gaussian smearing of 0.02 eV and a dipole correction. Each gas is one molecule in a box, at the same cutoff. Structures were converged on r²SCAN+rVV10's own forces, to 0.03 eV/Å unless a doubt says otherwise, by our optimiser, in which a learned potential only chooses the next point. Each energy is then a single point with a search for lower electronic states, magnetic ones included. The values in HSE06-D3(BJ), rev-vdW-DF2, RPBE and ωB97M-V are such single points on r²SCAN+rVV10's structures, and not those methods' own minima or saddles. RPBE has no dispersion term, so can put a state that dispersion binds, as it does a large adsorbed molecule, far too high.", "search": "Each changed surface was searched with the potential PET-MAD-S 1.6, learned from r²SCAN without spin, with D3(BJ) added, in 432 to 672 relaxations from random starts, short hot dynamics, ligands placed anew, hops of anions and hops of protons. Only forms in which every ligand is whole and bonded to the reacting atom, and no other metal atom has moved by over 1.6 Å, were counted. Those counts include a deeper search, from new starts and with more moves of anions, for the surface with 2 Me₂amd on its Ga atom and 2 H on its O atoms, the surface with 3 Me₂amd on its Ga atom and 3 H on its O atoms and the surface without its Ga atom and with 3 H in its place. The vacancy was also searched without the limit on moves, which gained 0.1 eV at most. Molecules' shapes and spins were searched with the learned potential OrbMol-v2. DFT relaxed the lowest one or few of each, and its own lowest is given. A lower form may exist.", "crystal": "The bulk crystal is Ga₂O₃ in the space group C2/m, relaxed in r²SCAN+rVV10, with a 7×7×4 mesh of k-points."}, "known_errors": ["This sort missed our check against whether acetylacetone etches oxide powders continuously, a little or not at all, which tests only an order. Over 9 cases, the energy of an atom's whole removal from one flat face in r²SCAN+rVV10 put 7 of 20 like pairs (35%) in the measured order, where the mark was 75% and chance gives 50%. So these energies alone don't tell which oxides an acid etches. No other acid was tested. Split afterwards, 4 of 6 pairs of one valence were right, but only 3 of the other 14. The likely reason is that these energies lack the entropy of the gas that is used up, and so favour a metal that takes more ligands.", "A search with twice the effort and another seed led DFT to a form of one of the changed surfaces over 0.1 eV lower in 11 of 46 repeated cases (by up to 1.33 eV). Those repeats were made without any deeper search. On halides, slabs with 1.5 to 2.1 times the atoms changed 12 cases' energies by 0.076 eV on average (2.1% of their mean size), and by at most 0.22. VASP, on the same structures and where it found the same total moments, changed 26 cases' energies by 0.035 eV on average (1.3% of their mean size), and by at most 0.18. A finer k-mesh changed 24 cases' energies by 0.007 eV on average (0.2% of their mean size), and by at most 0.08.", "With two or more ligands on the atom, one search alone can miss a far lower form. ", "Molecules and crystals passed our check of the changes between like cases, against measured or tabulated enthalpies, which include the vibrations that these energies lack. r²SCAN+rVV10's mean errors, with their shares of the enthalpies' mean size, were 0.17 eV (5%) for 19 sublimations of halides, 0.10 eV (9%) for 13 gaseous dimers and adducts, 0.31 eV (33%) for 9 gas reactions that each exchange two to four F for Cl (half of it from InF₃ alone) and 0.33 eV (35%) for 4 reactions that form gaseous acetylacetonates. In the first two groups its values mostly lie above the enthalpies. On r²SCAN+rVV10's structures the four shares were 4, 8, 50 and 52% in HSE06-D3(BJ); 11, 10, 39 and 46% in rev-vdW-DF2; 43, 42, 41 and 53% in RPBE; 4, 5, 35 and 24% in ωB97M-V.", "Energies are electronic ones, extrapolated to no smearing, with no zero-point, thermal or entropy terms and no spin–orbit coupling. They hold for this slab and coverage, and the slab's size wasn't varied for this case.", "These are differences between minima. No barrier was calculated, nor any decomposition of the ligands, and each gas is the one written molecule, though some would condense or form larger ones."], "doubts": ["Some of these results are doubtful; see the notes after them."], "values": [{"quantity": "energy to take up the last ligand from its acid", "definition": "[the surface with 2 Me₂amd on its Ga atom and 2 H on its O atoms] + H(Me₂amd) → [the surface with 3 Me₂amd on its Ga atom and 3 H on its O atoms]", "eV": {"r²SCAN+rVV10": -1.59, "HSE06-D3(BJ)": -1.37, "rev-vdW-DF2": -1.27, "RPBE": 0.62, "ωB97M-V": -1.57}, "agreement": "The 4 methods with dispersion agree on the sign, and span 0.32 eV, or 20% of r²SCAN+rVV10's value. RPBE, without dispersion, has the opposite sign to r²SCAN+rVV10."}, {"quantity": "energy for the atom to leave with its ligands", "definition": "[the surface with 3 Me₂amd on its Ga atom and 3 H on its O atoms] → [the surface without its Ga atom and with 3 H in its place] + Ga(Me₂amd)₃", "eV": {"r²SCAN+rVV10": 5.07, "HSE06-D3(BJ)": 4.93, "rev-vdW-DF2": 4.34, "RPBE": 0.78, "ωB97M-V": 5.25}, "agreement": "The 4 methods with dispersion agree on the sign, and span 0.91 eV, or 18% of r²SCAN+rVV10's value. RPBE, without dispersion, has the same sign as r²SCAN+rVV10."}, {"quantity": "energy of the whole removal from this site", "definition": "[the starting surface] + 3 H(Me₂amd) → [the surface without its Ga atom and with 3 H in its place] + Ga(Me₂amd)₃", "eV": {"r²SCAN+rVV10": -2.7, "HSE06-D3(BJ)": -2.68, "rev-vdW-DF2": -2.5, "RPBE": -2.05, "ωB97M-V": -2.59}, "agreement": "The 4 methods with dispersion agree on the sign, and span 0.20 eV, or 7% of r²SCAN+rVV10's value. RPBE, without dispersion, has the same sign as r²SCAN+rVV10."}, {"quantity": "energy of the whole removal from the bulk crystal", "definition": "[one Ga atom's share of the bulk crystal] + 3 H(Me₂amd) → Ga(Me₂amd)₃ + 1.5 H₂O", "eV": {"r²SCAN+rVV10": 1.28, "HSE06-D3(BJ)": 1.19, "rev-vdW-DF2": 1.02, "RPBE": 0.87, "ωB97M-V": 1.35}, "agreement": "The 4 methods with dispersion agree on the sign, and span 0.33 eV, or 26% of r²SCAN+rVV10's value. RPBE, without dispersion, has the same sign as r²SCAN+rVV10."}], "notes": ["In the search for the surface with 2 Me₂amd on its Ga atom and 2 H on its O atoms, the learned potential met a form 0.13 eV below its own lowest, in which a ligand was no longer bonded to the reacting atom, and which DFT didn't calculate. That form was passed over, so the state may be metastable.", "With 2 Me₂amd, 1 of the surface's own O has changed site. That state's energy includes this, on which the methods can differ much.", "With 2 Me₂amd, the Ga atom has moved 3.6 Å from its site, and is already partly removed.", "In the search for the surface with 3 Me₂amd on its Ga atom and 3 H on its O atoms, the learned potential met a form 0.67 eV below its own lowest, in which a ligand was no longer bonded to the reacting atom, and which DFT didn't calculate. That form was passed over, so the state may be metastable.", "With 3 Me₂amd, 1 of the surface's own O has changed site. That state's energy includes this, on which the methods can differ much.", "With 3 Me₂amd, the Ga atom has moved 3.7 Å from its site, and is already partly removed.", "Around the vacancy, 1 of the surface's own O has changed site. That state's energy includes this, on which the methods can differ much."], "states": {"about": "All of these are r²SCAN+rVV10's, unless a key names another method. An atom's number is its place in the cell, and a bonded neighbour is any atom within about 1.3 times the sum of the covalent radii. A slab's gap and edges are those of the whole thin slab at its k-points, surface states and underside included, so they aren't the material's own. Where a molecule has no bound empty level, its LUMO is a state of its box. The dipole is the whole cell's, and is positive where its positive end is on top. Numbers differ from state to state. Positions are those of the reacting atom, its ligands and their bonded neighbours, or of the atoms around a vacancy, with the vacuum along +z.", "each": [{"state": "the starting surface", "formula": "Ga₄₈O₇₂", "bonded_neighbours_Å": {"Ga104": "O111 1.73, O116 1.79, O98 1.83"}, "bonds_that_tie_it_to_the_surface_Å": {"Ga104": [1.73, 1.79, 1.83]}, "bader_charges_e": {"Ga104": 1.85}, "gap_eV": {"r²SCAN+rVV10": 1.92, "HSE06-D3(BJ)": 3.11}, "band_edges_from_the_vacuum_eV": {"r²SCAN+rVV10": {"highest_filled": -6.41, "lowest_empty": -4.48}, "HSE06-D3(BJ)": {"highest_filled": -7.19, "lowest_empty": -4.08}}, "dipole_e_Å": 0.0, "positions_Å": "O98 4.44 11.78 12.22; Ga104 4.29 10.41 13.43; O111 2.68 9.92 13.80; O116 5.84 9.57 13.76"}, {"state": "the surface with 2 Me₂amd on its Ga atom and 2 H on its O atoms", "formula": "Ga₄₈C₈H₂₀N₄O₇₂", "other_starts_relaxed_by_dft_lie_higher_by_eV": [0.15, 0.31, 1.13, 1.31, 1.42, 1.51], "bonded_neighbours_Å": {"Ga104": "O110 1.84, O114 1.88, N127 1.89, N138 1.90", "H121": "O98 0.99", "H122": "O116 0.97"}, "bonds_that_tie_it_to_the_surface_Å": {"Ga104": [1.84, 1.88]}, "ligands'_bonds_to_metal_atoms_Å": ["Me₂amd: N123–Ga102 1.94, N127–Ga104 1.89", "Me₂amd: N138–Ga104 1.90, N142–Ga106 2.02"], "rise_from_its_starting_place_Å": 1.56, "bader_charges_e": {"Ga104": 1.86, "N123": -1.32, "N127": -1.33, "N138": -1.34, "N142": -1.29, "sum over the ligands": -0.91}, "gap_eV": {"r²SCAN+rVV10": 1.97, "HSE06-D3(BJ)": 3.14}, "dipole_e_Å": 1.17}, {"state": "the surface with 3 Me₂amd on its Ga atom and 3 H on its O atoms", "formula": "Ga₄₈C₁₂H₃₀N₆O₇₂", "other_starts_relaxed_by_dft_lie_higher_by_eV": [0.25, 0.29, 0.36, 0.49, 0.49, 0.54], "bonded_neighbours_Å": {"Ga104": "O110 1.85, O114 2.05, N141 1.98, N126 1.99, N157 2.09", "H121": "O98 0.99", "H152": "O120 1.03", "H168": "O116 0.97"}, "bonds_that_tie_it_to_the_surface_Å": {"Ga104": [1.85, 2.05]}, "ligands'_bonds_to_metal_atoms_Å": ["Me₂amd: N122–Ga102 1.92, N126–Ga104 1.99", "Me₂amd: N137–Ga101 2.13, N141–Ga104 1.98", "Me₂amd: N153–Ga106 2.03, N157–Ga104 2.09, N157–Ga106 2.31"], "rise_from_its_starting_place_Å": 1.75, "bader_charges_e": {"Ga104": 1.87, "N122": -1.34, "N126": -1.31, "N137": -1.28, "N141": -1.31, "N153": -1.33, "N157": -1.27, "sum over the ligands": -1.59}, "gap_eV": {"r²SCAN+rVV10": 2.06, "HSE06-D3(BJ)": 3.02}, "band_edges_from_the_vacuum_eV": {"r²SCAN+rVV10": {"highest_filled": -4.5, "lowest_empty": -2.44}, "HSE06-D3(BJ)": {"highest_filled": -5.08, "lowest_empty": -2.06}}, "dipole_e_Å": 1.45, "positions_Å": "O98 4.45 11.76 12.20; Ga101 1.14 13.01 14.23; Ga102 7.24 12.90 13.84; Ga104 4.23 13.62 15.18; Ga106 5.93 15.81 13.63; O110 2.93 13.62 13.86; O114 5.60 13.86 13.68; O116 6.09 8.93 14.78; O120 5.62 17.75 13.75; H121 5.40 11.64 12.46; N122 7.13 12.15 15.60; C123 8.39 12.05 16.34; C124 6.06 11.49 16.03; C125 6.21 10.52 17.17; N126 4.87 11.76 15.49; C127 3.77 10.82 15.66; H128 8.28 12.43 17.36; H129 8.76 11.03 16.37; H130 9.13 12.66 15.82; H131 7.04 9.84 17.00; H132 6.43 11.09 18.07; H133 5.31 9.94 17.32; H134 4.11 9.80 15.49; H135 3.00 11.05 14.91; H136 3.29 10.89 16.65; N137 1.15 13.90 16.17; C138 -0.23 14.25 16.53; C139 2.00 13.74 17.16; C140 1.58 13.84 18.60; N141 3.30 13.50 16.92; C142 4.20 13.32 18.04; H143 -0.70 13.49 17.15; H144 -0.27 15.22 17.05; H145 -0.81 14.31 15.62; H146 1.93 14.78 19.04; H147 0.50 13.80 18.72; H148 2.01 13.03 19.19; H149 4.07 12.34 18.53; H150 4.10 14.09 18.81; H151 5.23 13.36 17.68; H152 4.60 17.78 13.90; N153 6.97 15.76 15.37; C154 8.34 15.85 15.83; C155 5.97 15.82 16.19; C156 6.16 16.15 17.64; N157 4.75 15.60 15.60; C158 3.62 16.33 16.20; H159 8.99 15.52 15.03; H160 8.60 16.88 16.09; H161 8.51 15.20 16.70; H162 6.63 17.13 17.72; H163 5.22 16.15 18.19; H164 6.84 15.43 18.10; H165 3.80 17.41 16.17; H166 2.72 16.13 15.61; H167 3.42 16.03 17.23; H168 7.04 9.14 14.80"}, {"state": "H(Me₂amd)", "formula": "C₄H₁₀N₂", "other_starts_relaxed_by_dft_lie_higher_by_eV": [0.05], "bonded_neighbours_Å": {"H1": "N2 1.00"}, "bader_charges_e": {"H1": 0.39, "N6": -1.24}}, {"state": "the surface without its Ga atom and with 3 H in its place", "formula": "Ga₄₇H₃O₇₂", "other_starts_relaxed_by_dft_lie_higher_by_eV": [0.09, 0.23], "bonded_neighbours_Å": {"H120": "O98 0.98", "H121": "O110 0.97", "H122": "O115 0.97", "O98": "H120 0.98, Ga64 1.88, Ga88 1.96", "O115": "H122 0.97, Ga107 1.87, Ga86 2.17", "Ga85": "O99 1.89, O71 1.91, O93 1.95, O75 1.95, O114 1.97", "Ga88": "O109 1.82, O70 1.94, O98 1.96, O96 1.98, O113 2.21", "Ga86": "O111 1.84, O72 1.92, O94 2.00, O100 2.02, O115 2.17", "Ga101": "O109 1.77, O112 1.84, O99 1.89, O110 1.98", "O110": "H121 0.97, Ga103 1.92, Ga101 1.98", "Ga103": "O111 1.78, O97 1.87, O114 1.88, O110 1.92"}, "gap_eV": {"r²SCAN+rVV10": 1.98, "HSE06-D3(BJ)": 3.16}, "dipole_e_Å": 0.21, "positions_Å": "Ga85 4.27 -1.89 12.07; Ga86 -1.05 -1.86 12.46; Ga88 6.83 1.89 12.49; O98 7.34 0.01 12.24; Ga101 4.10 1.10 13.76; Ga103 1.73 -1.05 13.75; O110 2.80 0.09 14.86; O115 -2.55 -2.35 13.94; H120 8.28 -0.10 12.50; H121 2.26 0.84 15.15; H122 -1.97 -2.25 14.71"}, {"state": "Ga(Me₂amd)₃", "formula": "GaC₁₂H₂₇N₆", "other_starts_relaxed_by_dft_lie_higher_by_eV": [0.13], "bonded_neighbours_Å": {"Ga1": "N17 2.06, N6 2.06, N36 2.06, N32 2.06, N21 2.06, N2 2.06, C19 2.49, C34 2.49, C4 2.49"}, "bader_charges_e": {"Ga1": 1.86, "N2": -1.32, "N6": -1.32, "N17": -1.32, "N21": -1.32, "N32": -1.32, "N36": -1.32}, "homo_lumo_gap_eV": {"r²SCAN+rVV10": 4.08, "HSE06-D3(BJ)": 4.32}, "positions_Å": "Ga1 10.18 9.94 10.07; N2 9.35 9.02 8.43; C3 8.11 8.86 7.71; C4 10.43 8.28 8.24; C5 10.60 7.27 7.14; N6 11.35 8.53 9.15; C7 12.68 7.99 9.09; H8 7.38 9.55 8.12; H9 7.69 7.85 7.81; H10 8.20 9.08 6.64; H11 10.80 6.28 7.56; H12 11.47 7.54 6.53; H13 9.73 7.21 6.50; H14 12.70 6.89 9.10; H15 13.24 8.31 8.20; H16 13.24 8.33 9.96; N17 11.61 10.96 11.13; C18 12.26 11.06 12.41; C19 11.70 11.90 10.20; C20 12.62 13.07 10.30; N21 10.88 11.66 9.19; C22 10.87 12.40 7.96; H23 12.05 10.15 12.98; H24 11.92 11.91 13.00; H25 13.36 11.14 12.32; H26 12.54 13.73 9.44; H27 13.66 12.73 10.38; H28 12.40 13.64 11.21; H29 10.56 13.44 8.09; H30 11.84 12.39 7.44; H31 10.15 11.93 7.28; N32 9.38 8.78 11.58; C33 9.48 7.49 12.20; C34 8.39 9.64 11.78; C35 7.31 9.48 12.80; N36 8.46 10.67 10.95; C37 7.62 11.82 11.05; H38 10.35 6.98 11.79; H39 8.61 6.85 12.01; H40 9.61 7.55 13.29; H41 7.33 10.33 13.49; H42 6.32 9.50 12.32; H43 7.41 8.56 13.37; H44 7.74 12.36 12.01; H45 6.55 11.58 10.95; H46 7.87 12.52 10.25"}, {"state": "H₂O", "formula": "H₂O", "bonded_neighbours_Å": {"H1": "O2 0.96"}, "bader_charges_e": {"H1": 0.57, "O2": -1.14}}]}, "notes_on_the_results": {"doubts": ["In the surface with 3 Me₂amd on its Ga atom and 3 H on its O atoms the ligands come within 2.2 Å of their periodic images, so its energy is that of a crowded layer."]}, "run_times": ["r²SCAN+rVV10 relaxation in our DFT code, with the learned potential PET-MAD choosing the steps, 21 runs (120 to 168 atoms): 53 to 453 s each on 16 vCPUs (AMD EPYC, Intel Xeon).", "r²SCAN+rVV10 single point in our DFT code, with a search for lower electronic states, 21 runs (120 to 168 atoms): 66 to 239 s each on 16 vCPUs (AMD EPYC, Intel Xeon).", "search for low forms with the learned potential PET-MAD and D3(BJ), 9 runs (122 to 168 atoms): 2,081 to 5,798 s each on 16 vCPUs (AMD EPYC).", "search for low forms with the learned potential PET-MAD and D3(BJ) (120 atoms): 2,287 s on 32 vCPUs (AMD EPYC).", "rev-vdW-DF2 single point in our DFT code, with a search for lower electronic states, 5 runs (120 to 168 atoms): 42 to 90 s each on 16 vCPUs (AMD EPYC, Intel Xeon).", "RPBE single point in our DFT code, with a search for lower electronic states, 5 runs (120 to 168 atoms): 30 to 69 s each on 16 vCPUs (AMD EPYC, Intel Xeon).", "HSE06-D3(BJ) single point in our DFT code, with a search for lower electronic states, 2 runs (120 to 122 atoms): 12 to 14 s each on one H200.", "ωB97M-V single point in our DFT code, with a search for lower electronic states, 2 runs (120 to 122 atoms): 27 to 41 s each on one H200.", "HSE06-D3(BJ) single point in our DFT code, with a search for lower electronic states, 2 runs (152 to 168 atoms): 617 to 932 s each on 16 vCPUs (Intel Xeon).", "ωB97M-V single point in our DFT code, with a search for lower electronic states, 2 runs (152 to 168 atoms): 1,490 to 2,236 s each on 16 vCPUs (AMD EPYC, Intel Xeon).", "search for a molecule's low forms with the learned potential OrbMol-v2, 3 runs (3 to 46 atoms): 8 to 519 s each on 8 vCPUs (AMD EPYC).", "r²SCAN+rVV10 relaxation of a molecule in our DFT code, with the learned potential OrbMol-v2 choosing the steps, 5 runs (3 to 46 atoms): 14 to 159 s each on 16 vCPUs (AMD EPYC, Intel Xeon).", "r²SCAN+rVV10 single point of a molecule in our DFT code, with a search for lower electronic states, 3 runs (3 to 16 atoms): 32 to 47 s each on 8 vCPUs (AMD EPYC).", "rev-vdW-DF2 single point of a molecule in our DFT code, with a search for lower electronic states, 2 runs (3 to 16 atoms): 18 to 47 s each on 8 vCPUs (AMD EPYC).", "RPBE single point of a molecule in our DFT code, with a search for lower electronic states, 2 runs (3 to 16 atoms): 11 to 29 s each on 8 vCPUs (AMD EPYC).", "HSE06-D3(BJ) single point of a molecule in our DFT code, with a search for lower electronic states, 2 runs (16 to 46 atoms): 27 to 387 s each on 16 vCPUs (AMD EPYC, Intel Xeon).", "ωB97M-V single point of a molecule in our DFT code, with a search for lower electronic states (16 atoms): 129 s on 16 vCPUs (AMD EPYC).", "ωB97M-V single point in our DFT code, with a search for lower electronic states (122 atoms): 35 s on one H100.", "r²SCAN+rVV10 single point of a molecule in our DFT code, with a search for lower electronic states, 2 runs (46 atoms): 120 to 147 s each on 16 vCPUs (AMD EPYC, Intel Xeon).", "rev-vdW-DF2 single point of a molecule in our DFT code, with a search for lower electronic states (46 atoms): 56 s on 16 vCPUs (AMD EPYC).", "RPBE single point of a molecule in our DFT code, with a search for lower electronic states (46 atoms): 41 s on 16 vCPUs (Intel Xeon).", "a run of our DFT code that needed more memory (46 atoms): 143 s on 16 vCPUs (AMD EPYC).", "ωB97M-V single point of a molecule in our DFT code, with a search for lower electronic states (46 atoms): 381 s on 32 vCPUs (Intel Xeon).", "HSE06-D3(BJ) single point in our DFT code, with a search for lower electronic states (122 atoms): 21 s on one H100.", "HSE06-D3(BJ) single point of a molecule in our DFT code, with a search for lower electronic states (3 atoms): 20 s on 8 vCPUs (AMD EPYC).", "ωB97M-V single point of a molecule in our DFT code, with a search for lower electronic states (3 atoms): 66 s on 8 vCPUs (AMD EPYC).", "r²SCAN+rVV10 single point of the bulk crystal in our DFT code, with a search for lower electronic states (10 atoms): 12 s on 16 vCPUs (AMD EPYC).", "rev-vdW-DF2 single point of the bulk crystal in our DFT code, with a search for lower electronic states (10 atoms): 10 s on 16 vCPUs (AMD EPYC).", "RPBE single point of the bulk crystal in our DFT code, with a search for lower electronic states (10 atoms): 10 s on 16 vCPUs (AMD EPYC).", "HSE06-D3(BJ) single point of the bulk crystal in our DFT code, with a search for lower electronic states (10 atoms): 19 s on one H100.", "ωB97M-V single point of the bulk crystal in our DFT code, with a search for lower electronic states (10 atoms): 25 s on one H100."]}